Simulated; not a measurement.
{"formula": "NiNb4C2S4", "space_group": "P2/m", "property": "plasma frequency and Fermi velocity", "method": {"name": "r²SCAN", "program": "The DFT code and BoltzTraP2 26.3.1", "known_error": "In our tests on 28 metals, its plasma frequencies missed the measured ones by 13% in the median and were mostly too high, most of all in the magnets Fe and FeSn, at 1.7 and 2.6 times the measured."}, "notes": ["BoltzTraP2 interpolated the bands from 1320 irreducible k-points. The sums over the Fermi surface are at 300 K, without spin–orbit coupling. The plasma frequency is Drude's, unscreened. All electrons are taken to have one mean free path λ, which isn't calculated. Correlations that make electrons heavier are left out.", "These are the figures of the magnetic order that is given, and can change much with that order.", "The remaining notes are on the crystal's structure and ground state.", "r²SCAN can give a metal moments that are too large, or that the real one lacks, and can choose the wrong order."], "values": {"plasma_frequency_eV": 2.88, "rms_fermi_velocity_1e5_m_per_s": 4.05, "resistivity_times_mean_free_path_1e-16_ohm_m2": 26.2, "lowest_plasma_frequency_eV": 1.18, "highest_plasma_frequency_eV": 3.8, "resistivity_times_mean_free_path_along_best_axis_1e-16_ohm_m2": 16.2, "resistivity_times_mean_free_path_along_worst_axis_1e-16_ohm_m2": 136}, "structure": {"cell": {"a": 5.755, "b": 3.333, "c": 8.654, "beta": 102.84}, "sites": [["Ni", "1a", 0, 0, 0], ["Nb", "2m", 0.1121, 0, 0.3659], ["Nb", "2n", 0.3704, 0.5, 0.6352], ["C", "1f", 0, 0.5, 0.5], ["C", "1g", 0.5, 0, 0.5], ["S", "2m", 0.2791, 0, 0.832], ["S", "2n", 0.2236, 0.5, 0.1677]], "relaxed_in": "r²SCAN", "starting_structure": "a calculated one from the Materials Project"}, "ground_state": {"method": "r²SCAN", "program": "dft", "energy_above_hull_meV_per_atom": 25, "magnetic_order": "antiferromagnetic"}, "notes_on_the_results": {"notes": ["The plasma frequency is 3.80 eV along b, 3.02 at 2° from a and 1.18 at 2° from the normal to the ab plane, with a root mean square of 2.88. On their own k-mesh, these sums have 0.29 states per eV and atom at the Fermi level.", "The resistivity times λ is 16.2 × 10⁻¹⁶ Ω m² along b, 22.0 along a and 136 normal to the ab plane, with a harmonic mean of 26.2."]}, "run_times": {"this_property": ["r²SCAN single point with band energies, 9 runs (22 atoms, 300 k-points, spin-polarised): from 41 s (bands at 68 k-points) to 2.0 min (bands at 320 k-points) on 16 vCPUs (AMD EPYC), summing to 13 min.", "BoltzTraP2, band interpolation and Boltzmann transport, 4 runs (22 atoms): from 4 s (14 bands, 476 irreducible k-points) to 12 s (14 bands, 1,320 irreducible k-points) on 4 vCPUs (AMD EPYC), summing to 26 s.", "Together these used 3.4 vCPU-hours."]}}